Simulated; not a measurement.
{"formula": "C8H6MoO3", "space_group": "P2_1/c", "property": "effective masses", "method": {"name": "r²SCAN+rVV10 without spin–orbit coupling or phonons, as the bare bands' conductivity masses, averaged over each edge's carriers at 300 K", "program": "The DFT code and BoltzTraP2 26.3.1"}, "notes": ["A carrier's mass is the harmonic mean over directions.", "The distance to the next band is the least at one k-point, among the states within 0.1 eV of the edge.", "A density-of-states mass gives the effective density of states at 300 K, and can lie under the conductivity mass where a band isn't parabolic.", "Coordinates of k are in the reciprocal axes of the conventional cell.", "The remaining notes are on the crystal's structure and ground state.", "In a crystal of molecules, the gap in r²SCAN+rVV10 was typically 35 to 45% narrower than by G₀W₀ in our tests."], "caution": "Some of these results are doubtful; see the notes after them.", "values": {"electron_mass_mₑ": 18, "electron_masses_by_direction_mₑ": {"along b": 15, "at 4° from the normal to the bc plane": 18, "at 4° from c": 22}, "electron_density_of_states_mass_mₑ": 10, "effective_density_of_conduction_states_at_300_K_per_cm3": 8.2e+20, "conduction_bottom_at": "Γ", "distance_to_the_next_conduction_band_eV": 0.0, "hole_mass_mₑ": 19, "hole_masses_by_direction_mₑ": {"along b": 9.4, "along [10−1]": 31, "along [101]": 48}, "hole_density_of_states_mass_mₑ": 14, "effective_density_of_valence_states_at_300_K_per_cm3": 1.2e+21, "valence_top_at": "zone-boundary point k = (0.5, 0, 0)", "distance_to_the_next_valence_band_eV": 0.0}, "structure": {"cell": {"a": 10.948, "b": 7.496, "c": 11.315, "beta": 118.12}, "sites": [["Mo", "4e", 0.2363, 0.006, 0.2329], ["H", "4e", 0.1723, 0.6071, 0.1714], ["H", "4e", 0.1967, 0.6977, 0.4842], ["H", "4e", 0.2293, 0.008, 0.3808], ["H", "4e", 0.3885, 0.6837, 0.4103], ["H", "4e", 0.4288, 0.4992, 0.609], ["H", "4e", 0.4522, 0.0736, 0.6279], ["C", "4e", 0.0509, 0.5136, 0.7189], ["C", "4e", 0.1429, 0.1951, 0.0976], ["C", "4e", 0.2546, 0.6997, 0.1891], ["C", "4e", 0.2669, 0.6962, 0.5905], ["C", "4e", 0.3114, 0.2192, 0.3432], ["C", "4e", 0.3687, 0.7592, 0.8155], ["C", "4e", 0.3898, 0.591, 0.6563], ["C", "4e", 0.4527, 0.6307, 0.7954], ["O", "4e", 0.0563, 0.0288, 0.7859], ["O", "4e", 0.0897, 0.1914, 0.5216], ["O", "4e", 0.3573, 0.1574, 0.9112]], "relaxed_in": "r²SCAN+rVV10", "starting_structure": "a measured one from the Crystallography Open Database"}, "ground_state": {"method": "r²SCAN+rVV10", "program": "dft", "energy_above_hull_meV_per_atom": 342, "magnetic_order": "none"}, "notes_on_the_results": {"notes": ["A check of the slopes at some points suggests that the interpolation makes the holes about 8% too heavy.", "The remaining notes are on the crystal's structure and ground state.", "Its volume ends 6% smaller than in the measured structure from which it began. The calculation leaves out thermal and zero-point expansion."], "on_the_method": {"known_error": "We have no test on crystals of molecules or on bands as narrow as its electrons' and holes', whose masses depend strongly on the functional, and whose real carriers often hop as small polarons."}}, "run_times": {"this_property": ["r²SCAN+rVV10 single point with band energies, 6 runs (72 atoms, 18 k-points): from 17 s (bands at 1 k-point) to 2.3 min (bands at 320 k-points) on 16 vCPUs (Intel Xeon), summing to 7.5 min.", "BoltzTraP2, band interpolation and Boltzmann transport (72 atoms, 16 bands, 139 irreducible k-points): 4 s on 4 vCPUs (AMD EPYC).", "Together these used 2.0 vCPU-hours."]}}